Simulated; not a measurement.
{"formula": "RbCaICl2", "space_group": "P4/mmm", "property": "effective masses", "method": {"name": "r²SCAN+rVV10 without spin–orbit coupling or phonons, as the bare bands' conductivity masses, averaged over each edge's carriers at 300 K", "program": "The DFT code and BoltzTraP2 26.3.1", "known_error": "In our tests against HSE06 with spin–orbit coupling, r²SCAN's mean masses were 8% off for the electrons of 12 semiconductors and 13% off for the holes of nine, which were mostly too light."}, "notes": ["A carrier's mass is the harmonic mean over directions.", "The distance to the next band is the least at one k-point, among the states within 0.1 eV of the edge.", "Spin–orbit coupling on its heavy atoms can change the masses markedly.", "Spin–orbit coupling splits a degenerate valence top, and can make the holes' density-of-states mass lighter.", "The remaining notes are on the crystal's structure and ground state.", "The gap of a halide in r²SCAN+rVV10 is typically 25 to 35% too narrow, by our tests.", "With spin–orbit coupling a gap in r²SCAN+rVV10 is usually too narrow, so it needn't be nearer the real one than the gap without."], "values": {"electron_mass_mₑ": 0.4, "electron_masses_by_direction_mₑ": {"in the ab plane": 0.38, "along c": 0.43}, "electron_density_of_states_mass_mₑ": 0.39, "effective_density_of_conduction_states_at_300_K_per_cm3": 6e+18, "conduction_bottom_at": "Γ", "distance_to_the_next_conduction_band_eV": 0.21, "hole_mass_mₑ": 1.9, "hole_masses_by_direction_mₑ": {"in the ab plane": 3.8, "along c": 0.95}, "hole_density_of_states_mass_mₑ": 3.6, "effective_density_of_valence_states_at_300_K_per_cm3": 1.7e+20, "valence_top_at": "A", "distance_to_the_next_valence_band_eV": 0.0}, "structure": {"cell": {"a": 5.34, "c": 6.163}, "sites": [["Rb", "1a", 0, 0, 0], ["Ca", "1d", 0.5, 0.5, 0.5], ["I", "1c", 0.5, 0.5, 0], ["Cl", "2e", 0, 0.5, 0.5]], "relaxed_in": "r²SCAN+rVV10", "starting_structure": "a calculated one from the Alexandria database"}, "ground_state": {"method": "r²SCAN+rVV10", "program": "dft", "energy_above_hull_meV_per_atom": 61, "magnetic_order": "none"}, "notes_on_the_results": {"notes": ["Two bands meet at the valence top, to within 5 meV."]}, "run_times": {"this_property": ["r²SCAN+rVV10 single point with band energies, 2 runs (5 atoms, 54 k-points): 9 s (bands at 29 k-points) and 13 s (bands at 42 k-points) on 4 vCPUs (Intel Xeon).", "r²SCAN+rVV10 single point with band energies, 4 runs (5 atoms, 54 k-points): from 5 s (bands at 240 k-points) to 11 s (bands at 320 k-points) on 16 vCPUs, summing to 34 s.", "BoltzTraP2, band interpolation and Boltzmann transport (5 atoms, 6 bands, 480 irreducible k-points): 14 s on 4 vCPUs (AMD EPYC).", "Together these used 11 vCPU-minutes."]}}